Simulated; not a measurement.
{"formula": "SrV4O10", "space_group": "Cm", "property": "dielectric response", "method": {"name": "r²SCAN+U (U = 1 eV on V) finite displacements for the vibrations and the Born charges, by forces and Berry phases, and HSE06 perturbation theory for the electronic permittivity, at 0 K, in its magnetic order", "program": "dft", "known_error": "In our tests of this method on magnetic insulators in which HSE06 gave a value, most of them with a U, the electronic permittivity was typically 5% from the measured one (12 crystals, whose mean errors reached 10%), and the static one typically 7% (15, many measured at room temperature, whose mean errors reached 21%)."}, "notes": ["Perturbation theory here doesn't take r²SCAN with spin, so the electronic permittivity is HSE06's, on the same structure.", "The indices and the reflectance, at normal incidence, hold well below the gap and above the vibrations, and the polarisability is by Clausius and Mossotti's relation. A single permittivity is a mean over directions, and the single index and the reflectance follow from the mean electronic permittivity. The principal indices are listed lowest first, and the birefringence is their spread.", "Tensors have x along a and y in the plane of a and b, and a Born tensor is that of the atom at its site's listed position, with a row for each direction of the field. An element's sites are numbered in the structure's order.", "The listed frequencies are harmonic, at Γ and transverse, with each degenerate set given once. Stability away from Γ wasn't calculated.", "The static permittivity is for a cell that keeps its shape, so it leaves out any part from a piezoelectric strain.", "The remaining notes are on the crystal's structure and ground state.", "r²SCAN+U can choose the wrong magnetic order, or give one to a crystal that really has none.", "A U can give moments to a compound with one d electron that really has none, as it does the metal SrVO₃, and VO₂, whose ions really pair."], "caution": "Some of these results are doubtful; see the notes after them.", "structure": {"cell": {"a": 11.649, "b": 3.704, "c": 8.92, "beta": 91.67}, "sites": [["Sr", "2a", 0, 0, 0], ["V", "2a", 0.1714, 0, 0.3622], ["V", "2a", 0.3431, 0, 0.6866], ["V", "2a", 0.469, 0, 0.3654], ["V", "2a", 0.6398, 0, 0.6846], ["O", "2a", 0.0046, 0, 0.393], ["O", "2a", 0.1725, 0, 0.6438], ["O", "2a", 0.174, 0, 0.182], ["O", "2a", 0.3207, 0, 0.4213], ["O", "2a", 0.3701, 0, 0.8678], ["O", "2a", 0.46, 0, 0.1795], ["O", "2a", 0.4824, 0, 0.6198], ["O", "2a", 0.6148, 0, 0.8653], ["O", "2a", 0.6404, 0, 0.4143], ["O", "2a", 0.8072, 0, 0.6662]], "relaxed_in": "r²SCAN+U (U = 1 eV on V)", "starting_structure": "a calculated one from the Materials Project"}, "values": {"static_permittivity": 21.2, "electronic_permittivity": 6.68, "ionic_permittivity": 14.5, "refractive_index": 2.59, "principal_refractive_indices": [1.923, 2.169, 3.413], "birefringence": 1.49, "reflectance_below_the_gap": 0.196, "electronic_polarisability_Å3_per_formula_unit": 30.1, "static_permittivity_tensor": [[36.6, 0, -1.48], [0, 16.9, 0], [-1.48, 0, 9.93]], "electronic_permittivity_tensor": [[11.7, 0, 0.02], [0, 4.7, 0], [0.02, 0, 3.7]], "born_charges_e": [{"site": "Sr", "mean": 2.96, "tensor": [[2.34, 0, -0.17], [0, 2.62, 0], [0.22, 0, 3.92]]}, {"site": "V1", "mean": 3.43, "tensor": [[2.52, 0, -0.76], [0, 4.63, 0], [0.26, 0, 3.14]]}, {"site": "V2", "mean": 4.53, "tensor": [[3.75, 0, 0.7], [0, 6.26, 0], [-0.09, 0, 3.6]]}, {"site": "V3", "mean": 3.5, "tensor": [[1.09, 0, 0.65], [0, 5.46, 0], [-0.05, 0, 3.95]]}, {"site": "V4", "mean": 3.69, "tensor": [[3.13, 0, -1.46], [0, 4.52, 0], [-0.34, 0, 3.43]]}, {"site": "O1", "mean": -3.22, "tensor": [[-4.36, 0, -0.42], [0, -4.59, 0], [-0.02, 0, -0.7]]}, {"site": "O2", "mean": -2.75, "tensor": [[-3.05, 0, 0.57], [0, -4.12, 0], [-0.03, 0, -1.07]]}, {"site": "O3", "mean": -1.49, "tensor": [[-1.2, 0, -2.12], [0, -0.69, 0], [-0.27, 0, -2.6]]}, {"site": "O4", "mean": 1.19, "tensor": [[5.52, 0, -0.43], [0, -0.66, 0], [-0.06, 0, -1.3]]}, {"site": "O5", "mean": -1.58, "tensor": [[-0.67, 0, 0.15], [0, -1.23, 0], [-0.65, 0, -2.86]]}, {"site": "O6", "mean": -2.03, "tensor": [[-1.04, 0, 2.25], [0, -1.45, 0], [0.09, 0, -3.59]]}, {"site": "O7", "mean": -0.44, "tensor": [[0.74, 0, 0.5], [0, -0.7, 0], [0.25, 0, -1.35]]}, {"site": "O8", "mean": -1.65, "tensor": [[-0.96, 0, -0.21], [0, -1.19, 0], [0.72, 0, -2.8]]}, {"site": "O9", "mean": -3.04, "tensor": [[-4.03, 0, 0.93], [0, -3.92, 0], [-0.18, 0, -1.18]]}, {"site": "O10", "mean": -3.1, "tensor": [[-3.78, 0, -0.19], [0, -4.94, 0], [0.13, 0, -0.57]]}], "infrared_active_frequencies_cm-1": [77, 117, 121, 122, 135, 149, 157, 183, 192, 197, 215, 235, 249, 250, 265, 270, 278, 283, 308, 313, 353, 364, 365, 380, 421, 444, 457, 465, 470, 486, 486, 502, 508, 522, 538, 643, 654, 670, 862, 878, 940, 1024], "permittivity_that_each_adds": [3.94, 0.07, 0.22, 0.01, 1.18, 0.03, 0.2, 0.46, 0.31, 0.03, 0.17, 0.59, 0.02, 0.44, 0.11, 0.2, 0.18, 0.6, 0.05, 0.29, 0.18, 0.63, 0.39, 0.0, 0.02, 0.2, 0.25, 0.09, 0.27, 2.03, 0.64, 0.22, 0.02, 0.01, 0.01, 0.0, 0.04, 0.0, 0.17, 0.04, 0.13, 0.01], "other_optical_frequencies_cm-1": [], "highest_polar_longitudinal_frequency_cm-1": 1043}, "ground_state": {"method": "r²SCAN+U", "program": "dft", "energy_above_hull_meV_per_atom": 19, "magnetic_order": "ferromagnetic", "kind_of_order_is_decided_in_this_method": false}, "notes_on_the_results": {"notes": ["For one entry of the Born tensor of the site O4, r²SCAN+U gives 5.52 e and HSE06 gives 11.46 e. So large a difference is rare in our runs, and either calculation's Born charges may be far off, as may any figure that rests on them.", "Of the 14.5 that the ions add to the mean permittivity, 3.94 comes from the vibration at 77 cm⁻¹ (kinetic energy 43% Sr, 38% V and 19% O), 2.03 from that at 486 cm⁻¹ (82% O and 18% V) and 1.18 from that at 135 cm⁻¹ (62% Sr, 23% O and 15% V). The polar vibrations' mean frequency, weighted by what each adds and taken over inverse squares, is 131 cm⁻¹.", "The lowest optical vibration's kinetic energy is 43% Sr, 38% V and 19% O, and the highest one's 75% O and 25% V.", "Where the gap without exact exchange is narrow or closed, as it is here, HSE06's electronic permittivity can be far off.", "For comparison, the crystal was relaxed again and calculated wholly in PBEsol, with a U of 2.4 eV on V. Its volume there is 0.6% smaller. Its gap on the k-mesh is then 0.59 eV. That gives a mean electronic permittivity of 7.71 and a static one of 21.5, with the lowest vibration at 78 cm⁻¹. That relaxation, and any run in PBEsol with phonons or Berry phases, count in this record's times, but not in its values.", "The remaining notes are on the crystal's structure and ground state.", "The crystal lies 19 meV per atom above another structure of this formula, one from the Materials Project in space group P-1.", "The magnetic order is undecided, since the lowest states are too close to rank with confidence."]}, "run_times": {"this_property": ["r²SCAN+U finite-difference Γ-point phonons with their ground state (15 atoms, 240 k-points, spin-polarised): 28 min on 16 vCPUs (Intel Xeon).", "r²SCAN+U single point with Berry-phase polarisation, 61 runs (15 atoms, 500 k-points, spin-polarised): 46 s to 2.5 min each on 16 vCPUs (Intel Xeon), summing to 90 min.", "HSE06 single point (15 atoms, 40 k-points, spin-polarised): 8.0 min on 16 vCPUs (Intel Xeon).", "HSE06 DFPT permittivity and Born charges with their ground state (15 atoms, 40 k-points, spin-polarised): 36 min on 32 vCPUs (Intel Xeon).", "PBEsol+U single point, 4 runs (15 atoms, spin-polarised): from 9 s (30 k-points, light settings) to 17 s (48 k-points) on 4 vCPUs (AMD EPYC), summing to 51 s.", "PBEsol+U single point, 2 runs (15 atoms, 240 k-points, spin-polarised): 20 to 21 s each on 16 vCPUs (AMD EPYC).", "PBEsol+U search for the lowest filling of the orbitals, 2 runs (15 atoms, 12 k-points, spin-polarised, light settings): 8 to 18 s each on 4 vCPUs (AMD EPYC).", "PBEsol+U relaxation (15 atoms, 96 k-points, spin-polarised, 7 steps): 15 s on 16 vCPUs (AMD EPYC).", "PBEsol+U single point with band energies, 3 runs (15 atoms, 240 k-points, spin-polarised): from 17 s (bands at 11 k-points) to 35 s (bands at 195 k-points) on 16 vCPUs (AMD EPYC), summing to 72 s.", "PBEsol+U DFPT Γ-point phonons, permittivity and Born charges with their ground state (15 atoms, 240 k-points, further k-points of its own for the field's response, spin-polarised): 4.2 min on 16 vCPUs (Intel Xeon).", "Together these used 55 vCPU-hours."]}}